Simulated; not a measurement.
{"formula": "Sc5Ni4Zn", "space_group": "P4/mmm", "property": "optical response and colour of a metal", "method": {"name": "r²SCAN", "program": "dft", "known_error": "In our tests on 21 metals, its reflectance near 633 nm missed the measured one by 4 percentage points in the median, but by 19 to 28 in copper, TiN and AuAl₂, and in an earlier test by 38 in VN."}, "notes": ["The spectrum is that of independent particles, without local fields or spin–orbit coupling. The free electrons' damping isn't calculated, but taken as 0.1 eV. The transitions between bands are smeared by 0.1 eV, and their lifetimes, which would smooth peaks and dips, are left out.", "A reflectance is a flat surface's at normal incidence, and the colour is that of its mirror reflection in daylight. They and ε are means over polarisations. The film is free-standing and has that mean ε, and the sunlight is AM1.5G. The sphere is far smaller than the wavelength, and a value for a range is a mean over photon energy. The dip is the lowest clear local minimum from 390 to 750 nm, and its place is only rough.", "The lowest plasmon is taken as the first energy at which ε₁ rises through zero with an ε₂ under 2, or under 5 if that zero is sharp. The strongest peak of energy loss can lie far higher. Over 8 eV ε₁ often grazes zero, so the plasmon can be many eV wide, and another zero could have counted. Its energy hasn't been tested against measurement."], "structure": {"cell": {"a": 3.163, "c": 16.146}, "sites": [["Sc", "1a", 0, 0, 0], ["Sc", "2g", 0, 0, 0.1943], ["Sc", "2g", 0, 0, 0.3875], ["Ni", "2h", 0.5, 0.5, 0.0975], ["Ni", "2h", 0.5, 0.5, 0.2933], ["Zn", "1d", 0.5, 0.5, 0.5]], "relaxed_in": "r²SCAN", "starting_structure": "a calculated one from the Alexandria database"}, "values": {"unscreened_plasma_energy_of_free_electrons_eV": 5.55, "least_unscreened_plasma_energy_over_polarisations_eV": 5.1, "polarisation_of_plasmon_and_onset": "across c", "lowest_plasmon_eV": 13.48, "interband_onset_eV": null, "reflectance_percent": {"450 nm": 37, "550 nm": 33, "633 nm": 36, "650 nm": 38}, "permittivity_at_633_nm": {"ε1": 0.03, "ε2": 7.0}, "dip_in_reflectance": {"wavelength_nm": 540, "reflectance_percent": 33}, "interband_ε2": {"0.5 eV": 29, "0.75 eV": 22, "1 eV": 14, "1.25 eV": 9.1, "1.5 eV": 6.6, "2 eV": 6.7, "3 eV": 12, "5 eV": 9.5}, "colour_CIELAB": {"L*": 65, "a*": 3, "b*": -4, "C*": 5}, "sunlight_absorbed_by_an_opaque_piece_percent": 42, "daylight_through_a_10_nm_film_percent": 48, "width_of_hyperbolic_range_eV": 0.0, "absorption_of_a_small_sphere_in_water_um2_per_um3": {"400 to 700 nm": 20, "700 to 1350 nm": 10}, "mean_interband_ε2_from_800_to_2500_nm": 15}, "ground_state": {"method": "r²SCAN", "program": "dft", "energy_above_hull_meV_per_atom": 5, "magnetic_order": "none"}, "notes_on_the_results": {"notes": ["The free electrons' plasma energy is 5.55 eV (5.8 across c and 5.1 along c). The plasmon is given for light polarised across c, where the crystal conducts best. That polarisation's ε₁ first rises through zero at 1.95 eV, but with an ε₂ of 6.5 that is too damped to count as a plasmon. The lowest zero that is sharp, or has little loss, is the plasmon at 13.48 eV.", "Up to 8 eV, the mean ε₂ of the transitions between bands has local peaks of 13 at 3.7 eV and 4.2 at 7.0 eV. For light polarised across c, the ε₂ of the transitions between bands is already over 1 at 0.3 eV, the lowest energy that is looked at, so no onset is given. A clear window, in which it stays under 1 just above the plasmon, is looked for only where the plasmon lies under 5 eV.", "At 633 nm, by axis, ε is 0.11 + 6.5i across c and −0.13 + 7.8i along c. Depending on the polarisation, it reflects 35% across c and 38% along c, a contrast of 4 points by the unrounded values.", "Between 0.5 and 5 eV, a small sphere of it in water absorbs with its most prominent peak at 1.77 eV, where its cross-section for each volume is 30 μm² per μm³ and ε is −3.2 + 6.0i. By 5 eV that cross-section has risen further, to 56. The sphere's plasmon needs ε₁ near −3.5 and a small ε₂.", "From 3.88 eV to 4.38 eV, ε₁ is negative for one polarisation and positive for another. But to count as hyperbolic it has to be larger in size than ε₂ in both, and no such range is 0.05 eV wide. Within that stretch it comes nearest at 4.28 eV, where ε is 0.42 + 12i across c and −0.77 + 11i along c."]}, "run_times": {"this_property": ["r²SCAN single point with independent-particle optics (10 atoms, 392 k-points, 168 bands, k·p interpolation between the k-points): 1.7 min on 4 vCPUs (AMD EPYC)."]}}